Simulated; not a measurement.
{"formula": "Ba2YBiO6", "space_group": "R-3", "property": "large polarons", "method": {"name": "r²SCAN, by Fröhlich's model and Feynman's solution of it, from the band masses, the Born charges and the vibrations at Γ", "program": "dft", "known_error": "In our tests on six simple semiconductors and halides, the electrons' coupling lay within 20% of the value that follows from measurements in five (listed by Devreese, arXiv:cond-mat/0004497) and was half of it in CuCl (whose measured phonon we took from memory), and holes, edges of d or f bands and compounds of Pb, Bi or Po weren't tested."}, "notes": ["Spin–orbit coupling is left out. Where an edge is made of the levels of Bi, other than s levels, it can change that carrier's mass severalfold, and the other values change with the mass.", "Masses are in electron masses, at the polar phonons' energy from each band edge, and α is the Fröhlich coupling. The model leaves out short-range forces, which can trap a carrier whatever its α.", "Here k is in the reciprocal vectors of the cell that is given.", "The remaining notes are on the crystal's structure and ground state.", "The gap in r²SCAN is typically 20 to 30% too narrow, by our tests."], "caution": "Some of these results are doubtful; see the notes after them.", "structure": {"cell": {"a": 6.09, "c": 14.818}, "sites": [["Ba", "6c", 0, 0, 0.2505], ["Y", "3a", 0, 0, 0], ["Bi", "3b", 0, 0, 0.5], ["O", "18f", 0.011, 0.4622, 0.2479]], "relaxed_in": "r²SCAN", "starting_structure": "a calculated one from the Alexandria database"}, "values": {"electron_frohlich_coupling": 2.29, "electron_polaron_binding_meV": 123, "electron_polaron_mass_m_e": 0.87, "hole_frohlich_coupling": 5.91, "hole_polaron_binding_meV": null, "hole_polaron_mass_m_e": null, "mean_longitudinal_polar_phonon_meV": 52}, "ground_state": {"method": "r²SCAN", "program": "dft", "energy_above_hull_meV_per_atom": 0, "magnetic_order": "none"}, "notes_on_the_results": {"notes": ["ε∞ is 4.36 and ε₀ is 23.6, and 1/ε∞ − 1/ε₀, as a mean over directions, is 0.187. The longitudinal polar modes that screen most lie between 29 and 81 meV.", "Electrons, at the zone-boundary point k = (0, 0.5, 1): the conductivity mass is 0.55, and α uses ⟨√m⟩² = 0.54. Summed over the polar modes, α is 2.29, and with a mean phonon of 52 meV the length √(ħ/2mω) is 11.6 Å. The polaron is bound by 123 meV, and its mass is 0.87. Another valley at Γ, 0.09 eV further from the gap, is left out.", "Holes, at the zone-boundary point k = (0, 0.5, 1): the conductivity mass is 2.8, and α uses ⟨√m⟩² = 3.6. Summed over the polar modes, α is 5.91, and with a mean phonon of 52 meV the length √(ħ/2mω) is 4.5 Å. The polaron is bound by 344 meV, and its mass is 28. With the band's anisotropy, the coupling adds to the polaron's mass, to first order, as α = 7.24 would in a round band. By direction and band, the masses run from about 1.9 to 21 or more, so one mass stands for them only roughly. The polaron's binding and mass count as no value, since so strongly coupled a carrier may well trap itself and hop, which a large polaron's model doesn't describe. Another valley at the zone-boundary point k = (0.5, 0, 0.5), 0.11 eV further from the gap, is left out.", "Each band within 0.12 eV of an edge is calculated out to 0.4 Å⁻¹ from it, and interpolated smoothly between the calculated directions. The conductivity mass is from the carriers' mean squared speed in those bands, by Boltzmann's weights. Their kT is set to two fifths of the phonons' energy, so that a parabolic band's current would be carried at that energy.", "For the coupling and the range of masses, a band is taken as a parabola in each direction, which understates α and the polaron's mass where it flattens further out. Where it doesn't reach the phonons' energy, the parabola is fitted where it comes nearest to that, and is rough. In the coupling, a split-off band counts by its Boltzmann factor at 300 K, or is left out if it's over 0.04 eV away and flat in some direction. A polaron's mass is the conductivity mass times the factor that Feynman's whole solution gives for the ellipsoid that best fits its band.", "The lowest vibration at Γ, at 19 cm⁻¹, is too near zero to tell whether the crystal would distort."]}, "run_times": {"this_property": ["r²SCAN DFPT Γ-point phonons, permittivity and Born charges with their ground state (10 atoms, 98 k-points, further k-points of its own for the field's response): 20 s on 16 vCPUs (AMD EPYC).", "r²SCAN single point with band energies (10 atoms, 4×4×4 k-mesh, bands at 189 k-points): 10 s on 16 vCPUs (Intel Xeon).", "r²SCAN single point with band energies, 6 runs (10 atoms, 4×4×4 k-mesh): from 4 s (bands at 3 k-points) to 8 s (bands at 22 k-points) on 4 vCPUs, summing to 37 s.", "Together these used 10 vCPU-minutes."]}}